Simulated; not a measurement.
{"formula": "C19H12N2O2", "space_group": "C222_1", "property": "effective masses", "method": {"name": "r²SCAN+rVV10 without spin–orbit coupling or phonons, as the bare bands' conductivity masses, averaged over each edge's carriers at 300 K", "program": "The DFT code and BoltzTraP2 26.3.1"}, "notes": ["A carrier's mass is the harmonic mean over directions.", "The distance to the next band is the least at one k-point, among the states within 0.1 eV of the edge.", "Values are capped at 50 mₑ. A heavier mass is only rough, and the interpolation's noise can make it far too light.", "The remaining notes are on the crystal's structure and ground state.", "In a crystal of molecules, the gap in r²SCAN+rVV10 was typically 35 to 45% narrower than by G₀W₀ in our tests."], "values": {"electron_mass_mₑ": 5.4, "electron_masses_by_direction_mₑ": {"along a": 2.2, "along c": 12, "along b": "over 50"}, "electron_density_of_states_mass_mₑ": 5.2, "effective_density_of_conduction_states_at_300_K_per_cm3": 3e+20, "conduction_bottom_at": "Γ", "distance_to_the_next_conduction_band_eV": 0.0, "hole_mass_mₑ": 5.0, "hole_masses_by_direction_mₑ": {"along a": 1.7, "along c": "over 50", "along b": "over 50"}, "hole_density_of_states_mass_mₑ": 7.3, "effective_density_of_valence_states_at_300_K_per_cm3": 4.9e+20, "valence_top_at": "Γ", "distance_to_the_next_valence_band_eV": 0.0}, "structure": {"cell": {"a": 3.772, "b": 22.708, "c": 15.586}, "sites": [["C", "4b", 0, 0.1672, 0.25], ["C", "8c", 0.0067, 0.3173, 0.35], ["C", "8c", 0.0451, 0.366, 0.2042], ["C", "8c", 0.0569, 0.3226, 0.0617], ["C", "8c", 0.1304, 0.2579, 0.325], ["C", "8c", 0.1323, 0.0751, 0.1844], ["C", "8c", 0.1387, 0.1361, 0.181], ["C", "8c", 0.1734, 0.4183, 0.1677], ["C", "8c", 0.1864, 0.3744, 0.0273], ["C", "8c", 0.2527, 0.0777, 0.581], ["H", "8c", 0.0109, 0.2849, 0.0208], ["H", "8c", 0.1441, 0.0371, 0.5555], ["H", "8c", 0.2258, 0.4559, 0.2086], ["H", "8c", 0.2433, 0.0495, 0.1318], ["H", "8c", 0.2435, 0.3767, 0.9592], ["H", "8c", 0.253, 0.1588, 0.1268], ["O", "8c", 0.1884, 0.2712, 0.8739], ["N", "4b", 0, 0.0443, 0.25], ["N", "4b", 0, 0.2306, 0.25]], "relaxed_in": "r²SCAN+rVV10", "starting_structure": "a measured one from the Crystallography Open Database"}, "ground_state": {"method": "r²SCAN+rVV10", "program": "dft", "energy_above_hull_meV_per_atom": 230, "magnetic_order": "none"}, "notes_on_the_results": {"notes": ["Electrons, whose edge lies at Γ: 2.18 mₑ along a, 12.3 along c and 59 along b, with a harmonic mean of 5.39. Their density-of-states mass, with all bands and valleys, is 5.22 mₑ. At the edge's own wavevector, the next band lies 0.06 eV higher. Among the states within 0.1 eV of the edge, that vertical distance falls to zero.", "Holes, whose edge lies at Γ: 1.71 mₑ along a, 92 along c and 800 along b, with a harmonic mean of 5.02. Their density-of-states mass, with all bands and valleys, is 7.27 mₑ. At the edge's own wavevector, the next band lies 0.02 eV lower. Among the states within 0.1 eV of the edge, that vertical distance falls to zero."], "on_the_method": {"known_error": "We have no test on crystals of molecules or on bands as narrow as its electrons' and holes', whose masses depend strongly on the functional, and whose real carriers often hop as small polarons."}}, "run_times": {"this_property": ["r²SCAN+rVV10 single point with band energies, 4 runs (70 atoms, 20 k-points): from 41 s (bands at 32 k-points) to 7.8 min (bands at 320 k-points) on 16 vCPUs (Intel Xeon), summing to 15 min.", "BoltzTraP2, band interpolation and Boltzmann transport (70 atoms, 6 bands, 80 irreducible k-points): 2 s on 4 vCPUs (Intel Xeon).", "Together these used 3.9 vCPU-hours."]}}